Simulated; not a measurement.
{"series": "Responses to fields and strains: Fluorite oxides with 2 Al on cation sites and 1 anion vacancy, in a cell of 32 formula units, as a (111) film at -3% strain", "what_changes": "the host", "about": "These values are gathered from the members' own records, and the series may have further members that aren't given here. A pair of members is compared in the methods that have both. The methods disagree on it if two put it in opposite orders, each by more than any stated margin, and it's otherwise too close to tell if one is within that margin. Signs are counted likewise. A percentage is null where the mean size is within the margin. Agreement between methods doesn't show that they're right.", "quantities": [{"quantity": "the tetragonal phase's static permittivity normal to the film, with its fourfold axis at about 55° to the film's normal", "methods_and_checks": ["DFT, for one domain at 0 K, from structures that the learned potential PET-MAD proposed. Each functional has its own relaxations. Against measurements, the static permittivity of stress-free cells in r²SCAN+rVV10 had errors of −31 to +145% (8 values) in HfO2 and its alloys and −11 to +27% (6 values) in ZrO2 and its alloys."], "members": [{"member": "Hf0.5Zr0.5O2", "note": "In every method the tetragonal cell has distorted with the cell's own period, and only 4 to 76% of the Hf and Zr that could have eight bonds keep them. That can halve its permittivity.", "r²SCAN+rVV10": 23.1, "r²SCAN": 22.3, "PBEsol": 22.7, "LDA": 76.7}, {"member": "HfO2", "note": "In every method the tetragonal cell has distorted with the cell's own period, and only 8 to 23% of the Hf and Zr that could have eight bonds keep them. That can halve its permittivity.", "r²SCAN+rVV10": 20.1, "r²SCAN": 19.1, "PBEsol": 20.7, "LDA": 22.3}, {"member": "ZrO2", "note": "In r²SCAN+rVV10, r²SCAN and PBEsol the tetragonal cell has distorted with the cell's own period, and only 65 to 76% of the Hf and Zr that could have eight bonds keep them. That can halve its permittivity. The tetragonal phase's ions don't respond linearly to fields of ±1 MV/cm in r²SCAN+rVV10, so its linear values may hold only for much smaller ones.", "r²SCAN+rVV10": 42.8, "r²SCAN": 39.3, "PBEsol": 47.7, "LDA": 50.5}], "agreement": {"margin": 0.4, "all methods": {"on_each_member's_sign": {"agree": 3, "disagree": 0}, "on_each_pair's_order": {"agree": 2, "disagree": 1}}, "r²SCAN against r²SCAN+rVV10": {"on_each_member's_sign": {"agree": 3, "disagree": 0}, "on_each_pair's_order": {"agree": 3, "disagree": 0}, "mean_difference": -1.77, "mean_absolute_difference_as_percent_of_the_mean_size": 6.2, "mean_absolute_difference_in_changes_between_members_as_percent_of_their_mean_size": 11.9}, "PBEsol against r²SCAN+rVV10": {"on_each_member's_sign": {"agree": 3, "disagree": 0}, "on_each_pair's_order": {"agree": 3, "disagree": 0}, "mean_difference": 1.7, "mean_absolute_difference_as_percent_of_the_mean_size": 6.9, "mean_absolute_difference_in_changes_between_members_as_percent_of_their_mean_size": 23.3}, "LDA against r²SCAN+rVV10": {"on_each_member's_sign": {"agree": 3, "disagree": 0}, "on_each_pair's_order": {"agree": 2, "disagree": 1}, "mean_difference": 21.2, "mean_absolute_difference_as_percent_of_the_mean_size": 73.8, "mean_absolute_difference_in_changes_between_members_as_percent_of_their_mean_size": 226.4}}}]}